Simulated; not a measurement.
{"formula": "Bi2ScO4Cl", "space_group": "P4/mmm", "property": "refractive index and optical absorption", "method": {"name": "r²SCAN by independent particles, moved to HSE06's gap, without excitons, local fields, phonons or spin–orbit coupling", "program": "dft", "known_error": "In our tests on 54 crystals with direct gaps over 1.2 eV, it missed the refractive index measured below the gap by 3% on average, while Abbe numbers were about a quarter too high, and absorption near the edge was often only half the measured."}, "notes": ["If p, d or f levels of Bi form a band edge, spin–orbit coupling mixes them, which can shrink the spread between polarisations.", "The onsets share the error of HSE06's gap. In our tests on 56 compounds of Tl, Pb or Bi, HSE06 without spin–orbit coupling missed the measured gap by 0.5 eV on average, and was usually too wide.", "The remaining notes are on the crystal's structure and ground state.", "With spin–orbit coupling a gap in r²SCAN is usually too narrow, so it needn't be nearer the real one than the gap without."], "caution": "Some of these results are doubtful; see the notes after them.", "structure": {"cell": {"a": 3.765, "c": 8.899}, "sites": [["Bi", "2g", 0, 0, 0.2722], ["Sc", "1c", 0.5, 0.5, 0], ["O", "4i", 0, 0.5, 0.1434], ["Cl", "1d", 0.5, 0.5, 0.5]], "relaxed_in": "r²SCAN", "starting_structure": "a calculated one, made by putting other elements into a structure from the Materials Project or the Crystallography Open Database and relaxing it with the learned potential PET-OMat"}, "values": {"refractive_index_at_long_wavelengths": 2.27, "electronic_permittivity": 5.15, "refractive_index_at_589_nm": 2.36, "refractive_index_at_589_nm_by_polarisation": {"across c": 2.37, "along c": 2.33}, "birefringence_at_long_wavelengths": 0.05, "birefringence_at_589_nm": 0.038, "abbe_number": 19, "onset_of_direct_absorption_at_1_per_μm_eV": 3.02, "onset_above_band_gap_eV": 0.36, "onset_of_direct_absorption_at_10_per_μm_eV": 4.63, "direct_absorption_at_589_nm_per_μm": 0, "efficiency_of_an_ideal_solar_cell_0.5_μm_thick_by_direct_absorption_percent": 3.7}, "ground_state": {"method": "r²SCAN", "program": "dft", "energy_above_hull_meV_per_atom": 19, "magnetic_order": "none"}, "notes_on_the_results": {"notes": ["Every transition is moved up by 0.61 eV, which makes the least direct gap 2.90 eV, as in HSE06. The band gap in HSE06 is 2.66 eV, and without phonons nothing is absorbed between the two.", "The transition across r²SCAN's least direct gap, at Γ, is allowed: its Kane energy 2|p|²/m is 1.41 eV, as a mean over polarisations (0.00 across c and 4.2 along c).", "Some polarisation reaches 1 per μm at 2.92 eV, and at 3.85 eV all of them do, a spread of 0.93 eV. By axis, it is first reached at 3.85 eV across c and 2.92 eV along c.", "Up to 10 eV, the mean ε₂, smoothed by 0.1 eV, has a peak of 11 at 6.7 eV.", "Sunlight (AM1.5G) offers 4.4 mA/cm² above the band gap of 2.66 eV, of which a film 500 nm thick on a mirror, with no reflection at its front, absorbs 1.7 by direct transitions. With only the radiative loss of a perfect absorber with that gap, a film's efficiency would be 3.7%.", "Spin–orbit coupling, which is left out, narrows the least direct gap by 0.22 eV, and may move the onsets by as much. The Abbe number would be lower, with the edge so near to blue light.", "The remaining notes are on the crystal's structure and ground state.", "Without spin–orbit coupling, a wide gap in r²SCAN of an oxide of Bi is typically within about 10% of the measured edge of absorption."]}, "run_times": {"this_property": ["HSE06 single point with band energies (8 atoms, 72 k-points, bands at 3 k-points): 11 s on 16 vCPUs (Intel Xeon).", "r²SCAN single point with independent-particle optics (8 atoms, 128 k-points, 68 bands, k·p interpolation between the k-points): 48 s on 4 vCPUs (Intel Xeon).", "r²SCAN single point with independent-particle optics (8 atoms, 128 k-points, 1 k-point for the optics, 18 empty bands): 12 s on 4 vCPUs (Intel Xeon).", "Together these used 6.9 vCPU-minutes."]}}